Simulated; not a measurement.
{"formula": "Mg3Ni5O8", "space_group": "R-3m", "property": "refractive index and optical absorption", "method": {"name": "r²SCAN+U by independent particles, moved to HSE06's gap, without excitons, local fields, phonons or spin–orbit coupling", "program": "dft", "known_error": "We have no test on magnets, and in our tests on 54 other crystals with direct gaps over 1.2 eV, it missed the refractive index measured below the gap by 3% on average."}, "notes": ["In a magnet one shift for all transitions is crude, and those within an ion's own shell, which colour many such crystals, are missing.", "The onsets share the error of HSE06's gap. In our tests on 44 magnetic insulators of 3d metals, HSE06 missed the measured gap, mostly an edge of absorption, by 0.7 eV on average, and was usually too wide.", "The remaining notes are on the crystal's structure and ground state.", "In our tests on oxides of divalent Mn or Ni, the gap in r²SCAN with a U was mostly too narrow, by up to 1.8 eV.", "r²SCAN+U can choose the wrong magnetic order, or give one to a crystal that really has none."], "values": {"refractive_index_at_long_wavelengths": 1.98, "electronic_permittivity": 3.92, "refractive_index_at_589_nm": 2.02, "birefringence_at_long_wavelengths": 0.0, "birefringence_at_589_nm": 0.0, "abbe_number": 32, "onset_of_direct_absorption_at_1_per_μm_eV": 4.94, "onset_above_band_gap_eV": 0.3, "onset_of_direct_absorption_at_10_per_μm_eV": 5.14, "direct_absorption_at_589_nm_per_μm": 0, "efficiency_of_an_ideal_solar_cell_0.5_μm_thick_by_direct_absorption_percent": 0.0}, "structure": {"cell": {"a": 5.945, "c": 14.472}, "sites": [["Mg", "9d", 0.5, 0, 0.5], ["Ni", "3a", 0, 0, 0], ["Ni", "3b", 0, 0, 0.5], ["Ni", "9e", 0.5, 0, 0], ["O", "6c", 0, 0, 0.2488], ["O", "18h", 0.1662, 0.8338, 0.0838]], "relaxed_in": "r²SCAN+U (U = 2.4 eV on Ni)", "starting_structure": "a calculated one from the Alexandria database"}, "ground_state": {"method": "r²SCAN+U", "program": "dft", "energy_above_hull_meV_per_atom": 9, "magnetic_order": "ferrimagnetic"}, "notes_on_the_results": {"notes": ["Every transition is moved up by 0.98 eV, which makes the least direct gap 4.74 eV, as in HSE06. The band gap in HSE06 is 4.64 eV, and without a phonon or the flip of a spin nothing is absorbed between the two.", "The transition across r²SCAN+U's least direct gap, at Γ, is forbidden or nearly so: its Kane energy 2|p|²/m is under 0.01 eV. The first transition at that point whose mean Kane energy is 1 eV or more lies 1.27 eV higher.", "The polarisations' onsets lie close together: their spread, from where one reaches 1 per μm to where all do, is 0.02 eV.", "Up to 12 eV, the mean ε₂, smoothed, has peaks of 4.9 at 5.5 eV and 3.1 at 7.7 eV."]}, "run_times": {"this_property": ["HSE06 single point with band energies (16 atoms, 50 k-points, bands at 4 k-points, spin-polarised): 35 s on 16 vCPUs (AMD EPYC).", "r²SCAN+U single point with independent-particle optics, 2 runs (16 atoms, 7×7×7 k-mesh, spin-polarised): 27 s (1 k-point for the optics, 50 empty bands) and 4.2 min (63 empty bands) on 16 vCPUs (AMD EPYC).", "Together these used 84 vCPU-minutes."]}}